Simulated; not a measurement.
{"material": "amorphous Ti₄₉Ge₃₄Al₁₇ oxide", "nominal_atomic_percent": {"Al": 5.83, "Ge": 11.66, "O": 65.69, "Ti": 16.81}, "how_its_cells_were_made": "The learned potential PET-MAD-S 1.6 cooled 6 melts of about 102 atoms (starting temperature 3200 to 3600 K) at 69 to 79 K/ps, with its pressure corrected to DFT's, to 45% of their starting temperature, and then to 300 K in a few ps. VASP, in r²SCAN+rVV10 without spin, then relaxed each glass's atoms and volume at 0 K. Springs kept the hot anions from pairing. So fast a quench leaves more disorder than a real glass has, and the composition may really crystallise or unmix.", "cell": "Number 1 of 6. One cell's values scatter about the glass's.", "atoms_in_the_cell": {"Al": 6, "Ge": 12, "O": 67, "Ti": 17}, "structure": {"method": "A learned potential's quench, last relaxed in r²SCAN+rVV10 by our DFT code.", "cubic_cell_side_angstrom": 10.758, "positions_angstrom": {"Al": [[6.6, 5.77, 3.16], [5.02, 3.08, 3.69], [1.28, 6.17, 10.15], [8.49, 8.09, 6.52], [2.14, 0.6, 7.62], [3.79, 6.26, 8.46]], "Ge": [[2.19, 2.18, 4.6], [9.6, 6.06, 8.9], [0.49, 10.74, 4.7], [1.39, 5.17, 2.28], [6.76, 7.88, 0.97], [1.68, 4.59, 6.46], [4.71, 2.04, 6.39], [6.19, 3.94, 8.65], [8.08, 5.1, 0.41], [10.23, 5.93, 5.03], [10.17, 10.6, 7.96], [3.9, 2.29, 9.7]], "O": [[0.79, 6.37, 1.08], [0.97, 10.59, 8.91], [0.74, 6.06, 6.21], [0.72, 10.75, 6.52], [2.88, 5.14, 7.54], [0.1, 1.9, 10.43], [2.6, 8.0, 2.3], [4.96, 2.47, 8.07], [7.45, 6.41, 1.67], [9.12, 9.6, 7.05], [7.25, 5.15, 9.54], [0.74, 3.25, 7.14], [0.36, 6.86, 8.86], [3.39, 2.32, 3.31], [8.45, 6.82, 7.83], [9.5, 10.57, 4.28], [8.01, 4.96, 3.73], [0.38, 6.1, 3.47], [9.52, 8.39, 2.5], [9.19, 7.27, 5.17], [6.16, 6.97, 4.31], [8.53, 1.96, 5.6], [9.45, 3.94, 0.54], [6.71, 8.01, 6.83], [7.42, 3.33, 7.56], [5.38, 5.43, 8.04], [9.38, 10.29, 9.63], [4.72, 7.79, 8.34], [8.93, 2.54, 2.61], [5.26, 3.47, 10.1], [3.86, 8.86, 10.66], [7.61, 9.42, 1.07], [4.29, 0.73, 10.46], [9.98, 0.41, 1.51], [6.96, 3.95, 1.22], [7.36, 0.44, 2.88], [2.07, 3.97, 4.86], [4.1, 10.47, 2.48], [3.27, 3.0, 0.52], [9.74, 4.32, 8.5], [5.79, 0.79, 5.79], [7.18, 9.55, 4.78], [5.24, 4.68, 2.95], [6.33, 10.29, 9.07], [6.78, 2.54, 3.91], [4.84, 3.42, 5.4], [1.88, 0.59, 1.11], [5.02, 5.88, 0.39], [5.29, 7.93, 1.87], [5.28, 2.27, 1.93], [2.32, 0.22, 4.39], [0.97, 9.18, 3.74], [1.24, 4.42, 9.95], [7.53, 1.35, 0.21], [9.15, 6.39, 10.56], [0.47, 1.78, 4.4], [3.57, 10.41, 7.95], [9.61, 4.29, 5.5], [0.62, 8.97, 0.66], [6.81, 7.86, 9.98], [4.07, 8.81, 4.86], [2.94, 6.58, 9.97], [3.06, 5.38, 1.86], [9.75, 1.61, 7.99], [2.35, 2.06, 8.81], [0.85, 3.53, 2.21], [2.95, 1.69, 6.27]], "Ti": [[3.03, 9.45, 3.54], [0.5, 8.03, 2.22], [7.34, 0.67, 4.79], [7.1, 2.13, 1.79], [7.67, 10.46, 10.23], [0.63, 3.09, 9.07], [3.58, 1.15, 1.51], [10.31, 2.62, 1.32], [0.52, 10.68, 0.08], [4.57, 9.63, 9.19], [4.65, 4.32, 1.12], [5.83, 8.42, 5.19], [8.93, 10.12, 2.57], [8.49, 3.34, 4.19], [3.76, 7.34, 0.94], [9.19, 3.08, 7.09], [6.51, 6.96, 8.44]]}}, "density": {"method": "The volume that VASP's r²SCAN+rVV10 gave after the learned potential's quench.", "known_error": "It was 4% from the measured density (root mean square) in 45 oxide glasses and dense films.", "g_per_cm3": 3.89}, "thermal_conductivity": {"method": "Calculated by the harmonic theory of Allen and Feldman, in r²SCAN+rVV10 without spin, by our plane-wave PAW DFT code. That relaxed the cell's atoms again at its volume, to 0.003 eV/Å, and found its force constants by perturbation theory, at 500 eV and Γ. They were interpolated to 4×4×4 wavevectors, with the long-ranged forces of the Born charges. A mode's diffusivity sums its couplings to the others by the heat flux, and we gave that sum's delta function a Gaussian's standard deviation of 1.2 meV, which is four spacings of the lower half of the modes. The modes have Bose–Einstein statistics, and the structure is frozen at every temperature. Anharmonicity, the long free paths of sound waves, any electrons' heat and a film's interfaces are left out.", "known_error": "It usually reads low, and it failed its check on films. For about 55 bulk oxide glasses at room temperature, it gave a median 0.8 of the measured value, and 0.65 to 1.1 for eight in ten. About a quarter of those were measured as diffusivities, which we multiplied by our own heat capacities. For 19 oxide and nitride films the median was 0.8 too, but that range was 0.5 to 1.6, and it predicted the changes between one laboratory's films no better than assuming none. In–Zn and In–Ga–Zn oxides read 0.45 to 0.75, and no oxide of Hf or Zr could be checked. Other temperatures are nearly unchecked, and the cold values can be much lower still, as Si₃N₄'s was at 100 K.", "at_300_k_w_per_m_k": 0.957, "along_x_y_and_z_at_300_k_w_per_m_k": [0.976, 0.903, 0.992], "by_temperature_w_per_m_k": {"100 K": 0.446, "150 K": 0.639, "200 K": 0.78, "250 K": 0.882, "300 K": 0.957, "400 K": 1.05, "500 K": 1.11, "600 K": 1.15}}, "dielectric_response": {"method": "Perturbation theory in r²SCAN+rVV10 by our DFT code, on a shifted 2×2×2 mesh, with the ions' part from the harmonic modes at Γ. One soft mode can dominate that part in a cell.", "known_error": "These weren't themselves checked against measurements. In 356 oxide cells both constants were a median 2% above those of a method in VASP, whose static constant erred by about 25% against measured oxides. That one was 1.6 to 1.8 times too high for five of nine films with much La or Zr, and only 0.4 to 0.6 of the four highest measured constants, those of Nb₂O₅, SrTa₂O₆, LaLuO₃ and a bismuth borate.", "electronic_dielectric_constant": 4.02, "static_dielectric_constant": 14.7, "mean_born_charges_e": {"Al": 3.12, "Ge": 3.8, "O": -2.15, "Ti": 4.71}}, "run_times": ["r²SCAN+rVV10 relaxation, perturbation theory with a field and Allen–Feldman sums in our DFT code (102 atoms): 595 s on 16 vCPUs (AMD EPYC)."]}